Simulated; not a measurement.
{"formula": "WSi2", "space_group": "I4/mmm", "property": "dilute substitutional solute", "of": {"solute": "Au"}, "method": {"name": "r²SCAN supercell, relaxed in a fixed cell and corrected for its strain", "program": "dft", "known_error": "In pure non-magnetic metals, plain r²SCAN missed 22 measured heats of solution by 0.13 eV on average and up to 0.5, 32 changes of volume by 0.6 Å³ and up to 3.8, with transition metals' the worst, and 18 bindings with a vacancy by 0.07 eV and up to 0.2, and all three heats at saturation were 0.3 to 0.7 eV too high; no compound was checked."}, "notes": ["One atom of Au took the place of one of Si or W in a supercell of 60 atoms that repeats every 10.2 Å, and the atoms were relaxed in the fixed cell. Each of two unlike sites was calculated.", "No site between the atoms was calculated. Each relaxation kept its starting symmetry, so a lower form with less would have been missed. Zero-point motion and the entropy of vibrations are left out.", "The values leave out spin–orbit coupling."], "caution": "Some of these results are doubtful; see the notes after them.", "structure": {"cell": {"a": 3.212, "c": 7.803}, "sites": [["W", "2a", 0, 0, 0], ["Si", "4e", 0, 0, 0.3349]], "relaxed_in": "r²SCAN", "starting_structure": "a measured one from the Crystallography Open Database"}, "values": {"replaces": "Si", "heat_of_solution_from_its_element_eV": 2.41, "chemical_potential_of_the_replaced_atom_for_that_heat_from_its_element_eV": -0.46, "heat_of_solution_at_saturation_eV": 2.41, "change_of_volume_Å3_per_solute_atom": 7.7, "strongest_binding_with_a_neighbouring_vacancy_that_is_not_rare_at_that_chemical_potential_eV": null}, "ground_state": {"method": "r²SCAN", "program": "dft", "energy_above_hull_meV_per_atom": 0, "magnetic_order": "none"}, "notes_on_the_results": {"notes": ["With a vacancy of Si at 2.63 Å, a check fails. The electrons or holes that it frees crowd the bands of so small a supercell, which can make its energy far too high. So any figure below for the binding energy is only as calculated, and doesn't count as a value.", "Its heat of solution on Si is 2.41 eV, counted from fcc Au (space group Fm-3m). That is for the growth of the host that favours the solute most, with a chemical potential, counted from the element at 0 K, of −0.46 eV for Si, in equilibrium with solid W₃Si₄ from Alexandria. It would be 3.22 eV on W, in the growth that favours each. So those differences aren't site preferences. In a growth in which the host is poorest in Si, the Au prefers the site of Si to that of W by 1.72 eV. In a growth in which the host is poorest in W, the Au prefers the site of Si to that of W by 0.35 eV. None of the compounds of Au that were calculated would form first in that growth, so the heat at saturation is the same. The higher that is, the less dissolves.", "Relaxing moves the nearest atoms: 5 Si by 0.03 Å inwards on average; 5 W by 0.11 Å outwards on average. By the cell's stress and the host's bulk modulus, each atom of Au would swell the crystal by 7.7 Å³, or 57% of a mean atom's volume. For the fixed cell's strain, 0.04 eV has been taken off its energy there. No moment was put on the solute.", "Its binding energy with a vacancy of Si at 2.63 Å is −0.11 eV, so they repel. There the Au, which is on Si, moves 0.20 Å towards the empty site. With other neighbours it is 0.78 eV for W at 2.61 Å, 0.67 eV for W at 2.61 Å and −0.30 eV for Si at 2.58 Å. Each is counted from the solute and the vacancy in cells of their own, with every cell corrected for its strain. A lone vacancy takes 1.91 eV on Si and 3.13 eV on W, in the growth for which the heat of solution is given. A kind that takes over 0.3 eV more than the cheapest is rare, and its binding doesn't count.", "The remaining notes are on the crystal's structure and ground state.", "Learned potentials relaxed some other structures of this formula and put them higher, and DFT didn't calculate them, so one may still be lower."]}, "run_times": {"this_property": ["Choice of a supercell: 3 s on 16 vCPUs (AMD EPYC).", "r²SCAN single point (3 atoms, 4,000 k-points): 46 s on 4 vCPUs (Intel Xeon 6975P-C).", "r²SCAN single point, 18 runs: from 13 s (3 atoms, 4,000 k-points) to 4.5 min (59 atoms, 200 k-points) on 16 vCPUs (AMD EPYC), summing to 23 min.", "r²SCAN relaxation in a fixed cell, 16 runs (3×3×3 k-mesh): from 14 s (60 atoms, 4 steps) to 87 s (59 atoms, 6 steps) on 16 vCPUs (AMD EPYC), summing to 10 min.", "Together these used 9.0 vCPU-hours.", "Its runs, timed or not, include those on the perfect crystal, but not any shared ones behind its elements' energies and its competing phases."]}}